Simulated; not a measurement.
{"formula": "RbCO3", "space_group": "C2/c", "property": "refractive index and optical absorption", "method": {"name": "r²SCAN by independent particles, moved to HSE06's gap, without excitons, local fields, phonons or spin–orbit coupling", "program": "dft", "known_error": "In our tests on 54 crystals with direct gaps over 1.2 eV, it missed the refractive index measured below the gap by 3% on average, while Abbe numbers were about a quarter too high, and absorption near the edge was often only half the measured."}, "notes": ["Local fields, which are strong in a molecule or a molecular ion, would lower the index most along its bonds, and can halve the birefringence, though they hardly changed a carbonate's.", "The onsets share the error of HSE06's gap. In our tests on 19 crystals other than halides to which it gave over 6 eV, HSE06 missed the measured gap, mostly an edge of absorption, by 0.65 eV on average, and was usually too narrow.", "Coordinates of k are in the reciprocal axes of the conventional cell.", "The remaining notes are on the crystal's structure and ground state.", "A measured crystal that otherwise matches it is reported with a distortion to a lower symmetry, which the calculated one lacks.", "The gap in r²SCAN is typically 20 to 30% too narrow, by our tests."], "structure": {"cell": {"a": 9.601, "b": 10.605, "c": 7.598, "beta": 127.06}, "sites": [["Rb", "4e", 0, 0.1599, 0.25], ["Rb", "4e", 0, 0.7629, 0.25], ["C", "8f", 0.2042, 0.4741, 0.2671], ["O", "8f", 0.0652, 0.4574, 0.5879], ["O", "8f", 0.1932, 0.0497, 0.0835], ["O", "8f", 0.2091, 0.3579, 0.2567]], "relaxed_in": "r²SCAN", "starting_structure": "a measured one from the Crystallography Open Database"}, "values": {"refractive_index_at_long_wavelengths": 1.56, "electronic_permittivity": 2.42, "refractive_index_at_589_nm": 1.57, "refractive_index_at_589_nm_by_polarisation": {"at 21° from a": 1.42, "along b": 1.6, "at 59° from c": 1.67}, "birefringence_at_long_wavelengths": 0.234, "birefringence_at_589_nm": 0.249, "abbe_number": 62, "onset_of_direct_absorption_at_1_per_μm_eV": 6.82, "onset_above_band_gap_eV": 0.01, "onset_of_direct_absorption_at_10_per_μm_eV": 6.84, "direct_absorption_at_589_nm_per_μm": 0, "efficiency_of_an_ideal_solar_cell_0.5_μm_thick_by_direct_absorption_percent": 0.0}, "ground_state": {"method": "r²SCAN", "program": "dft", "energy_above_hull_meV_per_atom": 45, "magnetic_order": "none"}, "notes_on_the_results": {"notes": ["Every transition is moved up by 1.64 eV, which makes the least direct gap 6.82 eV, as in HSE06. That is also its band gap, to within 0.02 eV.", "The transition across r²SCAN's least direct gap, at the zone-boundary point k = (0.5, 0.5, 0), is weak: its Kane energy 2|p|²/m is 0.69 eV, as a mean over polarisations. That is summed over the 2 transitions within about 0.03 eV of the lowest. The first transition at that point whose mean Kane energy is 1 eV or more lies 1.94 eV higher. But absorption is strong just above that gap, so the transition across the least direct gap doesn't describe the edge.", "Some polarisation reaches 1 per μm at 6.82 eV, and at 7.15 eV all of them do, a spread of 0.33 eV. The first polarisation lies at 63° from a and the last at 20° from a, 84° apart.", "Up to 14 eV, the mean ε₂, smoothed by 0.1 eV, has 6 peaks, of which the lowest in energy and the most prominent are 2.3 at 7.1 eV, 2.3 at 8.8 eV, 4.4 at 9.9 eV and 2.1 at 11.6 eV.", "The remaining notes are on the crystal's structure and ground state.", "The crystal's relaxation began in space group P2_1/c with 40 atoms in the primitive cell, and ended within 0.03 Å of the higher symmetry of space group C2/c."]}, "run_times": {"this_property": ["HSE06 single point with band energies (20 atoms, 16 k-points, bands at 3 k-points): 12 s on 16 vCPUs (AMD EPYC).", "r²SCAN single point with independent-particle optics (20 atoms, 60 k-points, 127 bands, k·p interpolation between the k-points): 63 s on 4 vCPUs (AMD EPYC).", "r²SCAN single point with independent-particle optics (20 atoms, 60 k-points, 1 k-point for the optics, 40 empty bands): 21 s on 4 vCPUs (AMD EPYC).", "Together these used 8.8 vCPU-minutes."]}}